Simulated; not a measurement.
{"formula": "Pb2ZrTiO6", "space_group": "R3m", "property": "a dopant's or impurity's charge states, levels and formation energy", "of": {"defect": "F on O's site", "site": ["O", "9b", 0.1667, 0.8333, 0.2936]}, "series": ["Guests on O's site in Pb2ZrTiO6 (R3m)", "F on O's site in different crystals"], "results": {"r²SCAN": {"method": {"name": "r²SCAN supercell at one k-point, searched from several starting structures in PBEsol, corrected for its size, and set against HSE06's band edges, with the energies of the states that are stable or nearly so from a larger supercell of 130 atoms", "program": "VASP 6.6.1 for the supercells and the alignment of the band edges, and our DFT code for the host's permittivities, gap in HSE06 and competing phases, with our own scripts for the search, the relaxations and the size correction", "known_error": "As it's run here, 16 levels of single donors were 0.12 eV from measured ones on average, or 39% of their mean depth. It gave no value for 4 more, which may be the harder ones. The tests of the method as it's run here weren't blind: the calculation, and our rules for which values count, were refined after results on those cases had been seen, though nothing was fitted to them. With earlier builds and no larger supercell, a blind test missed our pass mark on 20 donors, whose depths were 0.15 eV from measured ones on average (75% of the mean depth). Formation energies were checked only for 8 interstitial 3d metals in Si, and were 0.43 eV (16%) from measured ones on average, and mostly too low.", "formation_energies": "They are VASP's, all lowered by 0.07 eV, which is our DFT code's difference from it on single points at a charge of +1, each with its own elements. That is because VASP's PAW files here are lighter."}, "values": {"host_band_gap_in_HSE06_eV": 3.88, "stable_charges": [1, 0], "further_charges_may_be_stable": true, "transition_levels": [{"charges": "+1/0", "rests_on": "the carrier's orbital in the distorted cell without it, which avoids self-interaction", "above_valence_band_eV": 3.25, "below_conduction_band_eV": 0.63, "kind": "electron localised at the defect"}], "formation_energy_with_fermi_level_at_valence_band_top_eV": {"+1": -1.96, "0": 1.29}, "formation_energy_with_fermi_level_in_mid_gap_eV": -0.02, "growth_for_these_energies": {"favours_the_defect": "most", "chemical_potentials_from_elements_at_0_K_eV": {"F": -3.87, "O": -2.49}, "in_equilibrium_with": ["the phases into which the crystal would decompose, in its place", "elemental Pb", "solid PbO from the Materials Project", "solid Pb₂OF₂ from the Materials Project"]}, "unpaired_electrons": {"+1": 0, "0": 1}, "capture_of_a_carrier": {"charge_before": 0, "captures": "hole", "zero_phonon_line_eV": 3.25, "relaxation_energy_eV": 0.8, "mean_phonon_energy_meV": 80, "huang_rhys_factor": null, "classical_barrier_to_nonradiative_capture_eV": 1.88, "emission_peak_if_radiative_eV": 2.45, "emission_width_at_300_K_eV": 0.62}}, "bader_charges": {"method": "Bader's partition of r²SCAN's density in our DFT code, on VASP's structures and spins, in units of e. They are usually much smaller than formal charges.", "by_the_cell's_charge": {"+1": {"guest": -0.83, "atom_that_it_replaces": -1.29, "nearest_neighbours": [{"element": "Zr", "count": 1, "mean_charge": 2.65, "in_the_perfect_crystal": 2.64}, {"element": "Ti", "count": 1, "mean_charge": 2.37, "in_the_perfect_crystal": 2.35}]}}}, "second_code": {"method": "Our DFT code repeated the stable states in r²SCAN as single points on VASP's structures and spins, with its own PAW files and its own energies of the elements. It then searched each for a lower electronic state, with the spin free and the atoms held. The structures, the band edges, any change in a larger supercell and any hydrogen-like estimate are taken from the first calculation, so those aren't checked. For a localised carrier only the closed shell at its structure was repeated, since its energy is taken from that.", "levels_above_valence_band": {"(+1/0)": {"VASP_eV": 3.25, "dft_eV": 3.27, "difference_as_percent_of_the_gap": 0.4}}, "formation_energy_from_the_elements_in_mid_gap": {"VASP_eV": -1.33, "dft_eV": -1.4, "difference_as_percent": -5.3}, "search_by_charge": {"+1": "It found no state more than 0.05 eV lower."}}}, "HSE06": {"method": {"name": "HSE06 supercell at one k-point, with the atoms relaxed from where r²SCAN left them after a search in PBEsol, and corrected for its size, with r²SCAN's changes of energy in a larger supercell of 130 atoms", "program": "Our DFT code, after the semilocal runs in VASP 6.6.1, with our own scripts for the search, the relaxations and the size correction", "known_error": "As it's run here, 19 levels of single donors were 0.10 eV from measured ones on average, or 32% of their mean depth. It gave no value for 1 more, which may be the harder ones. The tests of the method as it's run here weren't blind: the calculation, and our rules for which values count, were refined after results on those cases had been seen, though nothing was fitted to them. With an earlier build of VASP, no larger supercell and the atoms held, a blind test missed our pass mark on 20 donors, whose depths were 0.13 eV from measured ones on average (59% of the mean depth)."}, "values": {"host_band_gap_eV": 3.92, "stable_charges": [1, 0], "further_charges_may_be_stable": true, "transition_levels": [{"charges": "+1/0", "above_valence_band_eV": 3.13, "below_conduction_band_eV": 0.79}], "capture_of_a_carrier": {"charge_before": 0, "captures": "hole", "zero_phonon_line_eV": 3.13, "relaxation_energy_eV": 1.03, "mean_phonon_energy_meV": 79, "huang_rhys_factor": null, "classical_barrier_to_nonradiative_capture_eV": 1.06, "emission_peak_if_radiative_eV": 2.09, "emission_width_at_300_K_eV": 0.71}}}, "DD-RSH-CAM": {"method": {"name": "DD-RSH-CAM supercell at one k-point, with the atoms relaxed from where r²SCAN left them after a search in PBEsol, and corrected for its size, with r²SCAN's changes of energy in a larger supercell of 130 atoms", "program": "Our DFT code, after the semilocal runs in VASP 6.6.1, with our own scripts for the search, the relaxations and the size correction", "known_error": "As it's run here, 20 levels of single donors were 0.15 eV from measured ones on average, or 50% of their mean depth, and mostly too deep. The tests of the method as it's run here weren't blind: the calculation, and our rules for which values count, were refined after results on those cases had been seen, though nothing was fitted to them. With an earlier build of VASP, no larger supercell and the atoms held, a blind test missed our pass mark on 17 donors, whose depths were 0.19 eV from measured ones on average (79% of the mean depth)."}, "values": {"host_band_gap_eV": 4.42, "stable_charges": [1, 0], "further_charges_may_be_stable": true, "transition_levels": [{"charges": "+1/0", "above_valence_band_eV": 3.12, "below_conduction_band_eV": 1.3}]}}}, "formation_energy_from_the_elements_in_mid_gap": {"about": "The guest comes from its element at 0 K, and any atom that it replaces returns to its own, so no compound limits their chemical potentials. The Fermi level is in the middle of HSE06's gap, and each method has its own lowest charge there. The elements have r²SCAN's structures and magnetic orders in each method, but for weak moments and moves worth under 0.05 eV, and any change that r²SCAN found in a larger supercell is added in each. Unless it's noted otherwise, the r²SCAN and rev-vdW-DF2 values are VASP's, shifted by our DFT code's difference from it on single points in r²SCAN. The HSE06 value comes from the same code and supercells as its levels, with no dispersion forces. The rev-vdW-DF2 value comes from single points in VASP on r²SCAN's structures and spins, at each charge within 0.5 eV of the lowest in r²SCAN. HSE06's and rev-vdW-DF2's formation energies haven't been checked against measurements.", "r²SCAN": {"program": "VASP, shifted towards our DFT code", "charge": 1, "energy_eV": -1.4}, "HSE06": {"program": "our DFT code", "charge": 1, "energy_eV": -1.44, "by_charge_with_fermi_level_at_valence_band_top_eV": {"+1": -3.39, "0": -0.27}}, "rev-vdW-DF2": {"program": "VASP, shifted towards our DFT code", "charge": 1, "energy_eV": -1.15}, "agreement": {"on_the_sign": "they agree", "spread_eV": 0.29, "spread_as_percent_of_the_mean_size": 22}}, "explaining_quantities": {"about": "These are for the first supercell, and the charges that came out stable, except those whose energy is only an estimate. Each functional relaxes from the last one's structure, and stops once it's predicted to gain under 8 meV more (16 in r²SCAN, after its first step), so distances may be a few hundredths of an Å off its own minimum, or still the last one's. One k-point can split bonds that should be equal, by as much as 6% for a soft centre in a narrow gap, and so a splitting of that size doesn't show a real distortion. A guest's move off its site may be false too. Orbitals are Kohn–Sham ones at the supercell's one k-point, which misses the band edges, and count from that functional's own valence-band top with no correction for the cell's charge, so they aren't transition levels. The nearest atoms needn't all be bonded.", "host_band_edges_on_r²SCAN's_structure_with_the_mean_potentials_aligned": {"r²SCAN": {"valence_band_top_eV": 0.0, "conduction_band_bottom_eV": 2.99}, "HSE06": {"valence_band_top_eV": -0.43, "conduction_band_bottom_eV": 3.45}}, "host_static_permittivity_in_r²SCAN_principal_values": [30.0, 177.4, 177.4], "r²SCAN": {"moments_and_shares": "within VASP's atomic spheres", "nearest_atoms_of_the_replaced_atom_Å": {"Ti": [1.9], "Zr": [2.2]}, "by_charge": {"+1": {"nearest_atoms_Å": {"Ti": [2.12], "Zr": [2.26]}, "guest_off_its_site_Å": 0.08, "largest_move_of_a_host_atom_Å": 0.26, "the_cell's_moment_μB": 0, "highest_filled_orbital": {"eV": -0.27, "percent_on_the_guest": 0}, "lowest_empty_orbital": {"eV": 3.01, "percent_on_the_guest": 0}}, "0": {"nearest_atoms_Å": {"Ti": [2.08], "Zr": [2.24]}, "guest_off_its_site_Å": 0.11, "largest_move_of_a_host_atom_Å": 0.28, "percent_of_the_trapped_carrier_on_the_guest": 1}}}, "HSE06": {"moments_and_shares": "Hirshfeld's and Voronoi's, in our DFT code", "nearest_atoms_of_the_replaced_atom_Å": {"Ti": [1.88], "Zr": [2.22]}, "by_charge": {"+1": {"nearest_atoms_Å": {"Ti": [2.11], "Zr": [2.29]}, "guest_off_its_site_Å": 0.07, "largest_move_of_a_host_atom_Å": 0.28, "the_cell's_moment_μB": 0, "highest_filled_orbital": {"eV": -0.28, "percent_on_the_guest": 0}, "lowest_empty_orbital": {"eV": 3.99, "percent_on_the_guest": 1}}, "0": {"nearest_atoms_Å": {"Ti": [2.09], "Zr": [2.24]}, "guest_off_its_site_Å": 0.13, "largest_move_of_a_host_atom_Å": 0.3, "the_cell's_moment_μB": 1, "moment_on_the_guest_μB": 0.02, "highest_filled_orbital": {"eV": 2.22, "percent_on_the_guest": 3}, "lowest_empty_orbital": {"eV": 4.11, "percent_on_the_guest": 0}}}}, "DD-RSH-CAM": {"moments_and_shares": "Hirshfeld's and Voronoi's, in our DFT code", "nearest_atoms_of_the_replaced_atom_Å": {"Ti": [1.88], "Zr": [2.23]}, "by_charge": {"+1": {"nearest_atoms_Å": {"Ti": [2.1], "Zr": [2.3]}, "guest_off_its_site_Å": 0.07, "largest_move_of_a_host_atom_Å": 0.3, "the_cell's_moment_μB": 0, "highest_filled_orbital": {"eV": -0.27, "percent_on_the_guest": 0}, "lowest_empty_orbital": {"eV": 4.65, "percent_on_the_guest": 1}}, "0": {"nearest_atoms_Å": {"Ti": [2.08], "Zr": [2.24]}, "guest_off_its_site_Å": 0.13, "largest_move_of_a_host_atom_Å": 0.32, "the_cell's_moment_μB": 1, "moment_on_the_guest_μB": 0.02, "highest_filled_orbital": {"eV": 1.48, "percent_on_the_guest": 3}, "lowest_empty_orbital": {"eV": 4.77, "percent_on_the_guest": 0}}}}}, "structure": {"host": {"relaxed_in": "r²SCAN", "relaxed_by": "our DFT code", "cell": {"a": 5.734, "c": 14.243}, "sites": [["Pb", "3a", 0, 0, 0], ["Pb", "3a", 0, 0, 0.4975], ["Zr", "3a", 0, 0, 0.7297], ["Ti", "3a", 0, 0, 0.2297], ["O", "9b", 0.1667, 0.8333, 0.2936], ["O", "9b", 0.1768, 0.8232, 0.7988]], "starting_structure": "a calculated one from the Materials Project"}, "defect_in_r²SCAN": {"supercell_vectors_Å": [[5.734, -6.621, -4.748], [-2.867, 8.276, -4.748], [5.734, 6.621, 4.748]], "the_16_nearest_atoms_from_the_guest_by_charge_Å": {"+1": [["Ti", -1.56, 0.88, -1.14], ["Zr", 1.55, -0.88, 1.39], ["Pb", 1.7, -0.94, -2.03], ["O", -2.82, -0.03, -0.07], ["O", -1.39, -0.72, -2.35], ["O", -1.41, 2.45, -0.06], ["O", -0.07, 1.61, -2.35], ["O", 1.43, -2.47, -0.08], ["O", 2.86, 0.01, -0.08], ["O", -0.06, -1.69, 2.35], ["O", 1.44, 0.91, 2.35], ["Pb", -1.38, -2.52, 0.45], ["Pb", 1.56, 2.47, 0.44], ["Pb", -1.37, 0.75, 2.8], ["O", -2.78, 1.6, -2.34], ["O", -2.76, -1.73, 2.39]], "0": [["Ti", -1.52, 0.82, -1.15], ["Zr", 1.53, -0.9, 1.36], ["O", 2.82, -0.01, -0.12], ["O", 1.37, -2.48, -0.11], ["Pb", 1.68, -0.95, -2.08], ["O", 1.4, 0.9, 2.32], ["O", -0.11, -1.66, 2.32], ["O", -0.11, 1.63, -2.38], ["O", -2.89, -0.05, -0.1], ["Pb", 1.53, 2.46, 0.41], ["Pb", -1.41, -2.55, 0.43], ["O", -1.49, 2.54, -0.07], ["O", -1.45, -0.77, -2.45], ["Pb", -1.36, 0.71, 2.76], ["O", 0.1, 3.27, 2.38], ["O", -2.8, -1.75, 2.35]]}}}, "notes": {"on all the methods": ["Charges from +1 to −1 were calculated, in a supercell of 60 atoms whose images lie 10.0 Å apart. There, at one mean-value k-point, away from Γ, VASP relaxed 25 defect structures with PBEsol, and then, with r²SCAN, the best at each charge that the defect held. A relaxation stops, often at its first step in the second functional, once it is predicted to gain under 4 meV more in the first or 8 meV in the second (16 after its first step), and that gain is counted. One that runs out of steps may have up to 50 meV left. The size correction (after Kumagai and Oba) uses a static permittivity of 30 to 177 by axis. Of the structures in PBEsol, 4 began from random distortions on the reported site, at a charge of +1. Where PBEsol left other forms near the best there, the lowest few were relaxed in r²SCAN too. That stage found no clearly lower state that is counted. Since the first supercell's size can decide between close structures, one more of them, at a charge of +1, was relaxed in r²SCAN in a larger one too. No clearly lower state came of that. Each of two sites of O had its own search through the charges. The numbers here are for the site O1, on which the defect costs least in r²SCAN, to within 0.05 eV, at a charge of 0.", "At a charge of −1 the extra electrons spread widely from each of the search's usual starting structures that settled in PBEsol, whose conduction band lies too low. So four distorted starting structures were relaxed again at a k-point where that band lies 0.11 eV higher. None gave a settled structure with those electrons localised in the gap. A DX centre isn't ruled out.", "The levels on the other site are only for information, and are from r²SCAN's energies in the first supercell, counted from HSE06's valence-band top. On O2 it costs 0.05 eV less in mid-gap, and has (+1/0) at 3.38 eV.", "Only the nearest neighbours are listed, so longer bonds may be left out.", "An element's sites are numbered in the order in which the structure lists them.", "Every value leaves out spin–orbit coupling, which in r²SCAN narrows the host's gap by 0.03 eV (1%).", "The host was relaxed with its symmetry kept. On a coarser k-mesh that both codes took, VASP's gap with the supercell's PAW files differs from our DFT code's in HSE06 by −0.056 eV (−1.4%), and in DD-RSH-CAM by +0.013 eV (+0.3%). The conduction-band bottom is set by our DFT code's gap, so depths below it from VASP's cells would change by as much against VASP's own.", "DD-RSH-CAM's share of exact exchange comes from the electronic permittivity in r²SCAN, and wasn't made self-consistent. Fitted to the screening in the random-phase approximation on r²SCAN's bands, its inverse range is 1.40 Å⁻¹.", "The search can still miss a lower structure. In 91 settled defects of a random sample, twelve further random starting structures at each charge that they held lowered the least energy at some Fermi level by over 0.1 eV in 11, in r²SCAN's first supercell. The median of those falls was 0.4 eV (17% of the gap), and the largest 1.9 eV. Counting unstable charges too, 27 of 424 states fell by over 0.1 eV. This record's values include no such further random structures.", "To scale any error here, 0.1 eV is 2.6% of this crystal's gap in HSE06. The tests and other runs of ours that the methods' notes cite mostly used earlier builds of the programs."], "on r²SCAN": ["Aligned by the mean electrostatic potential, HSE06's valence-band top lies 0.43 eV below r²SCAN's, and its conduction-band bottom 0.46 eV above r²SCAN's, whose gap is 2.99 eV with the supercell's settings. Unless it is said below, a deep level stays put while those edges move, so its depth changes by that edge's shift.", "With r²SCAN, VASP also relaxed the states that are stable or nearly so in a larger supercell, of 130 atoms whose images lie 12.8 Å apart, and corrected them likewise. That changed their energies by +0.02 eV at +1 and +0.01 eV at 0 with the electron trapped. The results include those changes, while the structures and the relaxation that follows a capture are the first cell's. Any other charge takes the change of the nearest one that was repeated without a trapped carrier. Counting from the valence-band top, the first cell alone gave (+1/0) at 3.26 eV.", "At the level (+1/0) the electron is localised on a single Ti (one with 1 F and 5 O neighbours). Its energy is taken from the orbital that it fills, in the distorted cell with that orbital empty, since r²SCAN would spread it out, and moves with the conduction-band bottom from r²SCAN to HSE06. It isn't known whether the defect can turn negative, since no starting structure put a second electron into the first one's distortion.", "At a charge of +1, it has 1 Ti at 2.12 Å and 1 Zr at 2.26 Å, where O had 1 Ti at 1.89 Å and 1 Zr at 2.21 Å. At a charge of 0 the defect has the localised electron. 85% of its orbital is on one Ti. The Ti's 5 bonds to O, of 1.86 to 2.05 Å, lengthen by between 0.00 and 0.14 Å, and its bond to F, of 2.12 Å, shortens by 0.04 Å.", "These energies put the crystal 31 meV per atom above its competing phases of other formulas, so it is taken as level with them, which narrows the chemical potentials' range or fixes them.", "At a charge of 0 the defect can capture a hole from the valence-band top, which frees 3.25 eV. The atoms then move, by 3.7 amu^½ Å in mass-weighted distance, and give 0.80 eV to phonons, so the emission peaks at 2.45 eV. Of that relaxation, 0.30 eV is the correction for the cell's size, mostly for the ions' polarisation beyond it. The motion and its forces are only those within the cell. By the forces that set off that motion, the phonons' mean energy is 80 meV. That makes the band 0.59 eV wide at half its height in the cold, and 0.62 eV at 300 K. The two states' parabolas cross 1.9 eV up, which is the classical barrier to capture without light. Any error in HSE06's gap passes into these energies. Stiff modes rule the phonons' mean energy, and far softer ones the atoms' motion, so that Huang–Rhys factor can't be trusted. In our tests of an earlier version of this method in GaN, emission peaks were 0.15 to 0.9 eV too low, or 4 to 26% of its gap.", "By this method an electron also traps itself in the perfect crystal, by 0.39 eV, so no more than the rest of its depth binds it to the defect.", "F₂ and O₂ are taken as no richer than at 1000 K and 1 bar, and all else is at 0 K. With the Fermi level less than 1.96 eV above the valence-band top its energy is below zero, so it would form until it had pushed the Fermi level back.", "The supercell's shape and volume were held, and the strain around this F reaches its images, so the formation energies may be too high or too low.", "In such a compound of Pb and Ti, HSE06's gap may be too wide as well as too narrow, and the levels' depths err with it. The edges' error also passes into the formation energies of charged states, and of those with a shallow or localised carrier.", "The chemical potentials rest on energies at 0 K in r²SCAN, by our DFT code, of the elements, the host and any competing phases, each relaxed within its symmetry and searched for lower magnetic states in small cells. Those phases were picked from lists of known and predicted crystals by earlier calculations and learned potentials' estimates, so one may have been missed. Unmeasured cells that seem to be only the host with a little of the guest weren't counted."], "on HSE06": ["Our DFT code then relaxed the perfect cell and two of the defect's structures in HSE06, on the same lattice. The perfect cell's atoms moved by up to 0.04 Å, which gained 0.07 eV, and the defect's structures were given the same moves beforehand. The valence-band top and the gap of 3.92 eV are HSE06's by our DFT code for the crystal's own cell, whose atoms were relaxed likewise, but on a k-mesh and with its symmetry kept. That widened the gap by 0.04 eV.", "At each structure's end our DFT code searched for a lower electronic state, with the net spin free. The atoms were held in that search, so it can miss a state that is lower only once they have moved. For the states that count it found none more than 0.03 eV lower.", "With r²SCAN, VASP also relaxed the states that are stable or nearly so in a larger supercell, of 130 atoms whose images lie 12.8 Å apart, and corrected them likewise. That changed their energies by +0.02 eV at +1 and +0.01 eV at 0. HSE06 wasn't run in that cell, and its energies at those charges are given the same changes. Any other charge takes the change of the nearest one that was repeated without a trapped carrier. Where its own electron is spread and not trapped, that state takes the change of the one without it.", "As the Fermi level rises through the gap, the defect's charge goes from +1 to 0. (+1/0) lies 3.13 eV above the valence-band top and 0.79 eV below the conduction-band bottom. No negative state was found to be stable in the gap (but no starting structure put a second electron into the first one's distortion).", "Counting from the valence-band top, the study from r²SCAN's energies, in HSE06's gap of 3.88 eV on r²SCAN's structure, has (+1/0) at 3.25 eV. That study's energy at a charge of 0 isn't plain r²SCAN's, whose self-interaction tends to spread a carrier. The trapped electron's energy is taken from its orbital, as calculated in the same structure without that carrier.", "At a charge of +1, it has 1 Ti at 2.11 Å and 1 Zr at 2.29 Å, where O had 1 Ti at 1.87 Å and 1 Zr at 2.23 Å. At a charge of 0, with one unpaired electron and 84% of the atoms' spin on one Ti, it has 1 Ti at 2.09 Å and 1 Zr at 2.24 Å, where O had 1 Ti at 1.87 Å and 1 Zr at 2.23 Å.", "The defect's own relaxation in HSE06 gained 0.02 eV at +1 and 0.03 eV at 0. With self-interaction taken out, the study in r²SCAN traps an electron 0.63 eV from the conduction-band bottom, at a charge of 0. Methods can differ by half an eV or more on such a carrier, even on one structure.", "At a charge of 0 the defect can capture a hole from the valence-band top, which frees 3.13 eV. The atoms then move, by 3.8 amu^½ Å in mass-weighted distance, and give 1.03 eV to phonons, so the emission peaks at 2.09 eV. Of that relaxation, 0.31 eV is the correction for the cell's size, mostly for the ions' polarisation beyond it. The motion and its forces are only those within the cell. By the forces that set off that motion, the phonons' mean energy is 79 meV. That makes the band 0.67 eV wide at half its height in the cold, and 0.71 eV at 300 K. The two states' parabolas cross 1.1 eV up, which is the classical barrier to capture without light. Any error in HSE06's gap passes into these energies. Stiff modes rule the phonons' mean energy, and far softer ones the atoms' motion, so that Huang–Rhys factor can't be trusted. This hybrid's light, as it's calculated here, wasn't checked against measurement.", "In such a compound of Pb and Ti, HSE06's gap may be too wide as well as too narrow, and the levels' depths err with it."], "on DD-RSH-CAM": ["Our DFT code then relaxed the perfect cell and two of the defect's structures in DD-RSH-CAM, on the same lattice. The perfect cell's atoms moved by up to 0.06 Å, which gained 0.17 eV, and the defect's structures were given the same moves beforehand. The valence-band top and the gap of 4.42 eV are DD-RSH-CAM's by our DFT code for the crystal's own cell, whose atoms were relaxed likewise, but on a k-mesh and with its symmetry kept. That widened the gap by 0.05 eV. DD-RSH-CAM's share of exact exchange falls from 100% at short range to 16% at long range, which is the inverse of the crystal's electronic permittivity, and is half way between at 0.3 Å. Where a band edge is made of d levels whose shell isn't full, DD-RSH-CAM's gap can be far too wide: by 1 to 3 eV in the monoxides from MnO to NiO (Liu et al., 2020, J. Phys.: Condens. Matter 32, 015502). In our tests it is 0.7 eV too wide in TiO₂, whose shell is empty, and in LiCoO₂, whose cobalt has no moment, it is 6.5 eV where HSE06 gives 4.2.", "At each structure's end our DFT code searched for a lower electronic state, with the net spin free. The atoms were held in that search, so it can miss a state that is lower only once they have moved. For the states that count it found none more than 0.03 eV lower.", "With r²SCAN, VASP also relaxed the states that are stable or nearly so in a larger supercell, of 130 atoms whose images lie 12.8 Å apart, and corrected them likewise. That changed their energies by +0.02 eV at +1 and +0.01 eV at 0. DD-RSH-CAM wasn't run in that cell, and its energies at those charges are given the same changes. Any other charge takes the change of the nearest one that was repeated without a trapped carrier. Where its own electron is spread and not trapped, that state takes the change of the one without it.", "No negative state was found to be stable in the gap (but no starting structure put a second electron into the first one's distortion).", "Counting from the valence-band top, the study from r²SCAN's energies, in HSE06's gap of 3.9 eV, has (+1/0) at 3.25 eV. That puts (+1/0) 0.63 eV below HSE06's conduction-band bottom. That study's energy at a charge of 0 isn't plain r²SCAN's, whose self-interaction tends to spread a carrier. The trapped electron's energy is taken from its orbital, as calculated in the same structure without that carrier.", "At a charge of +1, it has 1 Ti at 2.10 Å and 1 Zr at 2.30 Å, where O had 1 Ti at 1.87 Å and 1 Zr at 2.24 Å. At a charge of 0, with one unpaired electron and 86% of the atoms' spin on one Ti, it has 1 Ti at 2.08 Å and 1 Zr at 2.24 Å, where O had 1 Ti at 1.87 Å and 1 Zr at 2.24 Å.", "The defect's own relaxation in DD-RSH-CAM gained 0.03 eV at +1 and 0.06 eV at 0. With self-interaction taken out, the study in r²SCAN traps an electron 0.63 eV from the conduction-band bottom, at a charge of 0. Methods can differ by half an eV or more on such a carrier, even on one structure.", "Of that relaxation, 0.33 eV is the correction for the cell's size, mostly for the ions' polarisation beyond it. The motion and its forces are only those within the cell. By the forces that set off that motion, the phonons' mean energy is 80 meV. That makes the band 0.70 eV wide at half its height in the cold, and 0.73 eV at 300 K. The two states' parabolas cross 0.92 eV up, which is the classical barrier to capture without light. Any error in DD-RSH-CAM's gap passes into these energies. Stiff modes rule the phonons' mean energy, and far softer ones the atoms' motion, so that Huang–Rhys factor can't be trusted. This hybrid's light, as it's calculated here, wasn't checked against measurement."]}, "run_times": ["HSE06 single point, with a search for lower states, in our DFT code, 2 runs (60 atoms): 175 to 398 s each on 8 vCPUs (Intel Xeon).", "HSE06 relaxation, with a search for lower states, in our DFT code, 3 runs (60 atoms): 254 to 896 s each on 8 vCPUs (AMD EPYC).", "HSE06 band edges of the host in our DFT code (10 atoms): 26 s on 16 vCPUs (AMD EPYC).", "HSE06 relaxation of the host's own cell in our DFT code (10 atoms): 149 s on 8 vCPUs (Intel Xeon).", "HSE06 band edges of the host in our DFT code (10 atoms): 80 s on 8 vCPUs (Intel Xeon).", "DD-RSH-CAM single point, with a search for lower states, in our DFT code, 2 runs (60 atoms): 262 to 421 s each on 8 vCPUs (AMD EPYC, Intel Xeon).", "DD-RSH-CAM relaxation, with a search for lower states, in our DFT code, 3 runs (60 atoms): 706 to 3,004 s each on 8 vCPUs (Intel Xeon).", "DD-RSH-CAM band edges of the host in our DFT code (10 atoms): 46 s on 16 vCPUs (AMD EPYC).", "DD-RSH-CAM relaxation of the host's own cell in our DFT code (10 atoms): 126 s on 8 vCPUs (AMD EPYC).", "DD-RSH-CAM band edges of the host in our DFT code (10 atoms): 94 s on 8 vCPUs (AMD EPYC).", "HSE06 single point of a reference in our DFT code, 2 runs (2 atoms): 5 to 10 s each on 8 vCPUs (AMD EPYC).", "r²SCAN single point, with a search for lower states, in our DFT code, 3 runs (60 atoms): 41 to 49 s each on 8 vCPUs (AMD EPYC).", "r²SCAN single point of a reference in our DFT code, 2 runs (2 atoms): 5 to 12 s each on 8 vCPUs (AMD EPYC)."]}